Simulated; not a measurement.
{"formula": "Ba2WO5", "space_group": "Pnma", "property": "elastic stiffness", "method": {"name": "r²SCAN, from the stresses under strains of about 1% with the atoms relaxed, at 0 K", "program": "dft", "known_error": "In our tests of r²SCAN on semiconductors and insulators without moments, the bulk modulus was typically 6% from the measured one (167 crystals), and the shear modulus 4%, mostly too high (57)."}, "notes": ["The constants are the independent ones, in Voigt's notation, with x along a and y in the plane of a and b.", "The first three moduli are a polycrystal's, as Hill's means of Reuss's and Voigt's bounds, and they give the sound speeds and the Debye temperature. The hydrostatic bulk modulus is a single crystal's, in the limit of zero pressure. The minimum conductivity is Cahill's estimate of what vibrations alone would carry in the same solid fully disordered, at high temperature, and isn't the crystal's.", "An elastically stable crystal can still have unstable vibrations.", "The values leave out spin–orbit coupling.", "The remaining notes are on the crystal's structure and ground state.", "In a wide-gap oxide of Ti, V, Nb, Ta, Mo or W, the gap in r²SCAN is typically 0 to 15% below the measured edge of absorption, by our tests."], "structure": {"cell": {"a": 7.422, "b": 5.736, "c": 11.533}, "sites": [["Ba", "4c", 0.0218, 0.25, 0.2143], ["Ba", "4c", 0.3229, 0.25, 0.9158], ["W", "4c", 0.322, 0.25, 0.5657], ["O", "4a", 0, 0, 0], ["O", "4c", 0.2251, 0.25, 0.4092], ["O", "4c", 0.4734, 0.25, 0.6947], ["O", "8d", 0.1768, 0.0103, 0.6143]], "relaxed_in": "r²SCAN", "starting_structure": "a calculated one from the Materials Project"}, "values": {"bulk_modulus_GPa": 90.0, "shear_modulus_GPa": 47.8, "young_modulus_GPa": 122, "poisson_ratio": 0.27, "elastically_stable": true, "elastic_constants_GPa": {"C11": 136, "C12": 44.9, "C13": 59.3, "C22": 183, "C23": 64.4, "C33": 163, "C44": 47.3, "C55": 49.9, "C66": 40.2}, "density_g_per_cm3": 7.28, "hydrostatic_bulk_modulus_GPa": 89.1, "bulk_modulus_bounds_GPa": [89.1, 90.9], "shear_modulus_bounds_GPa": [47.3, 48.3], "universal_anisotropy_index": 0.13, "bulk_over_shear_modulus": 1.88, "young_moduli_along_x_y_z_GPa": [111, 154, 125], "linear_compressibilities_along_x_y_z_per_TPa": [4.99, 3.15, 3.08], "longitudinal_sound_speed_km_per_s": 4.59, "transverse_sound_speed_km_per_s": 2.56, "mean_sound_speed_km_per_s": 2.85, "debye_temperature_K": 342, "minimum_lattice_thermal_conductivity_W_per_m_K": 0.88}, "ground_state": {"method": "r²SCAN", "program": "dft", "energy_above_hull_meV_per_atom": 0, "magnetic_order": "none"}, "run_times": {"this_property": ["r²SCAN relaxation in a fixed cell for the elastic constants, 7 runs (32 atoms, 36 k-points): from 25 s (3 steps) to 2.3 min (8 steps) on 16 vCPUs, summing to 6.8 min."]}}